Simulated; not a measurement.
{"formula": "Hf4NiGa", "space_group": "P4/mcc", "property": "relaxed structure and formation energy", "method": {"name": "r²SCAN", "program": "dft", "known_error": "On alloys and other crystals with few anions or none in our tests, it missed measured formation enthalpies by 0.05 eV per atom and volumes by 1.5% on average. Its competing phases and elements may have used any of our builds. Put on one zero, their energies agreed within 0.13 meV per atom in nine of ten, but about one magnetic run in fifty ended in another state."}, "notes": ["A learned potential took the relaxation's first steps, and DFT finished it. No distortion of lower symmetry was looked for, except any that an order of spins or orbitals brings, so the crystal may be unstable against one.", "The values with spin–orbit coupling rest on a further run, with no atom moved and the spins started along c. All the others leave it out.", "The hull is built from a list of measured and predicted phases of these elements, in the same method. Most of those were relaxed by a learned potential and then loosely by DFT, which in a few left the potential's cell as it was.", "In our tests the cohesive energies of 22 transition metals missed by 0.4 eV per atom on average, and a compound carries its elements' errors in proportion.", "The states at the Fermi level are averaged over about 0.1 eV.", "The formation energy is relative to hcp Hf, ferromagnetic fcc Ni and α-Ga.", "Our list of phases has no other structure of this formula, so none was compared."], "caution": "Some of these results are doubtful; see the notes after them.", "structure": {"cell": {"a": 6.546, "c": 5.244}, "sites": [["Hf", "8m", 0.1513, 0.3321, 0], ["Ni", "2a", 0, 0, 0.25], ["Ga", "2c", 0.5, 0.5, 0.25]], "relaxed_in": "r²SCAN", "before_relaxation": {"source": "a calculated one from the Alexandria database", "space_group": "P4/mcc", "cell": {"a": 6.588, "c": 5.243}, "sites": [["Hf", "8m", 0.1504, 0.3325, 0], ["Ni", "2a", 0, 0, 0.25], ["Ga", "2c", 0.5, 0.5, 0.25]]}}, "values": {"formation_energy_eV_per_atom": -0.376, "energy_above_hull_meV_per_atom": 26, "cohesive_energy_eV_per_atom": 5.87, "band_gap_eV": 0.0, "states_at_fermi_level_per_eV_per_atom": 0.92, "unenhanced_sommerfeld_coefficient_mJ_per_K2_per_mol_of_atoms": 2.18, "density_g_per_cm3": 12.45, "volume_Å3_per_atom": 18.72, "magnetic_order": "ferromagnetic", "kind_of_order_is_decided_in_this_method": false, "net_moment_μB_per_formula_unit": 0.51, "formation_energy_with_spin_orbit_eV_per_atom": -0.38, "band_gap_with_spin_orbit_eV": 0.0, "states_at_fermi_level_with_spin_orbit_per_eV_per_atom": 1.0, "dimensions_of_bonding": 3, "is_polar": false, "nearest_neighbours_Å": {"Ga–Ga": 2.62, "Ni–Ni": 2.62, "Hf–Ni": 2.72}, "neighbours": {"Hf": "2 Ni at 2.72 Å, 2 Ga at 2.85 Å and 11 Hf at 2.96 to 3.58 Å", "Ni": "2 Ni at 2.62 Å and 8 Hf at 2.72 Å", "Ga": "2 Ga at 2.62 Å and 8 Hf at 2.85 Å"}, "lowest_mixture_of_other_formulas": [{"formula": "Hf6NiGa2", "space_group": "P-62m", "share_of_atoms": 0.75, "formation_energy_eV_per_atom": -0.425, "structure_is_by_analogy": true}, {"formula": "HfNi", "space_group": "Cmcm", "share_of_atoms": 0.167, "formation_energy_eV_per_atom": -0.5, "structure_is_from": "the Materials Project"}, {"formula": "Hf", "share_of_atoms": 0.083}], "energy_above_that_mixture_meV_per_atom": 26}, "notes_on_the_results": {"notes": ["The relaxed crystal is itself among the listed phases, one from Alexandria.", "The magnetic order is undecided, since the lowest states are too close to rank with confidence. DFT often gives a metal weak moments that the real one lacks, so this one's may not be real."]}, "run_times": {"relaxation_and_ground_state": ["The learned potential PET-OMat, first guess at the structure, which DFT may not use (12 atoms): 13 s on 4 vCPUs (AMD EPYC).", "r²SCAN single point, 11 runs: from 16 s (12 atoms, 144 k-points, light settings) to 5.2 min (12 atoms, 144 k-points, spin-polarised, light settings) on 4 vCPUs, summing to 19 min.", "r²SCAN relaxation, 2 runs (12 atoms, 5 steps): 79 s (160 k-points, spin-polarised) and 90 s (384 k-points) on 4 vCPUs (Intel Xeon).", "r²SCAN single point with band energies (12 atoms, 384 k-points, bands at 118 k-points, spin-polarised): 4 s on one H100 GPU.", "r²SCAN single point with density of states (12 atoms, 108 k-points, 864-point k-mesh for the density of states, spin-polarised): 34 s on 4 vCPUs (AMD EPYC 9R45).", "r²SCAN+SOC single point with density of states (12 atoms, 108 k-points, 864-point k-mesh for the density of states): 62 s on 16 vCPUs (AMD EPYC).", "Together these used 1.8 vCPU-hours and 4 s of an H100."]}}